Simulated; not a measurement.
{"formula": "Ba3MgRe2O9", "space_group": "P-3m1", "property": "refractive index and optical absorption", "method": {"name": "r²SCAN by independent particles, moved to HSE06's gap, without excitons, local fields, phonons or spin–orbit coupling", "program": "dft", "known_error": "Our tests don't cover a spectrum that fails its checks."}, "notes": ["The remaining notes are on the crystal's structure and ground state.", "The ground state's two gaps alone don't show whether spin–orbit coupling has inverted the bands.", "The magnetic orders were compared without spin–orbit coupling, which is strong on Re, and can change which is lowest.", "r²SCAN can choose the wrong magnetic order, or give one to a crystal that really has none."], "caution": "Some of these results are doubtful; see the notes after them.", "values": {"refractive_index_at_589_nm": null, "onset_of_direct_absorption_at_1_per_μm_eV": null}, "structure": {"cell": {"a": 5.712, "c": 7.004}, "sites": [["Ba", "1a", 0, 0, 0], ["Ba", "2d", "1/3", "2/3", 0.342], ["Mg", "1b", 0, 0, 0.5], ["Re", "2d", "1/3", "2/3", 0.8344], ["O", "3e", 0.5, 0, 0], ["O", "6i", 0.1731, 0.8269, 0.6769]], "relaxed_in": "r²SCAN", "starting_structure": "a calculated one, made by putting other elements into a structure from the Materials Project or the Crystallography Open Database and relaxing it with the learned potential PET-OMat"}, "ground_state": {"method": "r²SCAN", "program": "dft", "energy_above_hull_meV_per_atom": 10, "magnetic_order": "antiferromagnetic"}, "notes_on_the_results": {"notes": ["The unshifted direct gap is under 0.15 eV. The dipoles grow as one over that gap, and a shift doesn't shrink them, so the absorption near the edge can be far too high. So none of the figures in these notes is given as a value.", "Optical spectrum by independent particles, in the DFT code with r²SCAN, without excitons, local fields, phonons or spin–orbit coupling. Every transition is moved up by 1.07 eV, which makes the least direct gap 1.21 eV, as in HSE06. That is also its band gap, to within 0.02 eV.", "The transition across r²SCAN's least direct gap is forbidden or nearly so: its Kane energy 2|p|²/m is under 0.01 eV. No transition at that point up to 3.0 eV higher has a mean Kane energy of 1 eV.", "Averaged over polarisations, absorption reaches 1 per μm (10⁴ cm⁻¹) at 1.32 eV, which is 0.13 eV above the band gap of 1.19 eV, and 10 per μm at 1.50 eV. At 589 nm (2.10 eV) it is 46 per μm.", "Some polarisation reaches 1 per μm at 1.30 eV, and at 1.49 eV all of them do, a spread of 0.19 eV. By axis, it is first reached at 1.31 eV across c and 1.35 eV along c.", "Up to 8 eV, the mean ε₂, smoothed by 0.1 eV, has peaks of 26 at 1.7 eV, 7.4 at 2.6 eV and 4.7 at 5.7 eV.", "With the ions held, the mean permittivity is 10.53 in the static limit, for a long-wave index of 3.25 and a birefringence of 1.451. At 589 nm the mean refractive index is 1.01 (0.96 across c and 1.45 along c), with a birefringence of 1.525. That photon's energy lies above the direct gap, so the index there is the real part of a complex one, and can change fast with the wavelength. The mean index doesn't rise from 656 nm to 486, where it is 2.74 and 2.28, so it has no Abbe number.", "Sunlight (AM1.5G) offers 40.4 mA/cm² above the band gap of 1.19 eV, of which a film 500 nm thick on a mirror, with no reflection at its front, absorbs 35.8. With only the radiative loss of a perfect absorber with that gap, the film's efficiency would be 29.5%.", "The shift exceeds the gap that it corrects, so the strength of the absorption near the edge is uncertain. In a magnet one shift for all transitions is crude, and those within an ion's own shell, which colour many such crystals, are missing. Its magnetic order, with its orbitals, has less symmetry than the given structure, and so adds to any difference between polarisations. Domains, or warmth, would average that part out. If p, d or f levels of Re form a band edge, spin–orbit coupling mixes them, which can brighten a weak or forbidden transition, though not one that parity forbids, and can shrink the spread between polarisations.", "The order of its spins splits polarisations that the given structure makes alike, so the spread of the onsets is unsure, and the birefringence may owe something to that order.", "HSE06 can hold up moments and open a false gap in a compound of a 4d or 5d metal that is really a metal, as many ruthenates and molybdates are.", "The remaining notes are on the crystal's structure and ground state.", "In its magnetic order, a distortion strains the crystal by up to 1.6% and shifts atoms by up to 0.02 Å, which is averaged out in the structure that is given.", "Without a U, the gap in r²SCAN of a compound with moments on an open d shell can be several times too narrow."]}, "run_times": {"this_property": ["HSE06 single point with band energies (30 atoms, 30 k-points, bands at 7 k-points, spin-polarised): 3.0 min on 16 vCPUs (Intel Xeon).", "HSE06 single point with band energies (30 atoms, 30 k-points, bands at 7 k-points, spin-polarised): 2.8 min on 32 vCPUs (Intel Xeon).", "PBEsol+U single point, 6 runs (30 atoms, 9 k-points, spin-polarised): 16 to 24 s each on 4 vCPUs (Intel Xeon), summing to 2.0 min.", "PBEsol+U search for the lowest filling of the orbitals (30 atoms, 9 k-points, spin-polarised, light settings): 4.7 min on 4 vCPUs (Intel Xeon).", "r²SCAN single point with independent-particle optics (30 atoms, 288 k-points, 261 bands, k·p interpolation between the k-points, spin-polarised): 2.8 min on 16 vCPUs (AMD EPYC).", "r²SCAN single point with independent-particle optics (30 atoms, 288 k-points, 1 k-point for the optics, 85 empty bands, spin-polarised): 61 s on 16 vCPUs (AMD EPYC).", "Together these used 3.8 vCPU-hours."]}}